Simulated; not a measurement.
{"formula": "Mg3Pd4Zn4", "space_group": "I4/mmm", "property": "Bader charges", "method": {"name": "r²SCAN, with Bader's analysis of the density", "program": "our DFT code", "known_error": "In our tests on over 100 crystals, our DFT code's and VASP's mean charges of an element differed by 0.01 e in the median, and by about 0.3 e at most, in perchlorates, where our DFT code's match a calculation with all the electrons."}, "notes": ["Sites are numbered by element in the order of the structure's list, and are given only where an element's atoms differ by 0.05 e or more.", "A Bader charge is not an oxidation state: in a salt it's usually smaller, and in an alloy it also counts how the atoms share the space.", "Our own script averages the atoms' charges, and gives any maximum of the density on a bond between two like atoms of a non-metal or metalloid to those atoms.", "Electrons between the atoms, as in an electride, count as an atom's unless the density has a maximum there."], "values": {"mean_charges_e": {"Mg": 1.58, "Pd": -1.19, "Zn": 0.01}, "charges_of_unlike_sites_e": {"Pd1": -1.24, "Pd2": -1.14, "Zn1": -0.25, "Zn2": 0.27}, "mean_basin_volumes_Å3": {"Mg": 5.7, "Pd": 22.4, "Zn": 15.0}}, "structure": {"cell": {"a": 3.165, "c": 33.256}, "sites": [["Mg", "2a", 0, 0, 0], ["Mg", "4e", 0, 0, 0.3598], ["Pd", "4e", 0, 0, 0.1869], ["Pd", "4e", 0, 0, 0.4515], ["Zn", "4e", 0, 0, 0.0885], ["Zn", "4e", 0, 0, 0.2714]], "relaxed_in": "r²SCAN", "starting_structure": "a calculated one from the Alexandria database"}, "ground_state": {"method": "r²SCAN", "program": "our DFT code", "energy_above_hull_meV_per_atom": 50, "magnetic_order": "none"}, "notes_on_the_results": {"notes": ["The remaining notes are on the crystal's structure and ground state.", "The crystal's relaxation began in space group Immm with 11 atoms in the primitive cell, and ended within 0.03 Å of the higher symmetry of space group I4/mmm."]}, "run_times": {"this_property": ["Our DFT code, r²SCAN single point with Bader charges (11 atoms, 512 k-points): 54 s on 4 vCPUs (AMD EPYC)."]}}